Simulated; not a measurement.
{"formula": "ScHfPd4Ga2", "space_group": "P-6m2", "property": "electric field gradients and quadrupole couplings", "method": {"name": "r²SCAN", "program": "our DFT code", "known_error": "In our tests on 74 crystals, 83 quadrupole couplings of various elements lay typically 10% from the measured ones, and within 25% four times in five, though small ones can be far off."}, "notes": ["The gradients are for atoms at rest. Vzz is the tensor's principal value of largest size. A coupling is the size of eQVzz/h, for the isotope's tabulated quadrupole moment Q (Stone, IAEA, INDC(NDS)-0833, 2021). A site's number counts its element's sites in the structure's order.", "Spin–orbit coupling is left out, which can move the gradients at and beside Hf. In our tests it moved some heavy elements' by next to nothing, and Bi's in Bi₂Se₃ by over half."], "caution": "Some of these results are doubtful; see the notes after them.", "structure": {"cell": {"a": 4.272, "c": 8.553}, "sites": [["Sc", "1a", 0, 0, 0], ["Hf", "1d", "1/3", "2/3", 0.5], ["Pd", "2g", 0, 0, 0.3393], ["Pd", "2h", "1/3", "2/3", 0.1666], ["Ga", "2i", "2/3", "1/3", 0.2444]], "relaxed_in": "r²SCAN", "starting_structure": "a calculated one from the Open Quantum Materials Database"}, "values": {"sites": {"Sc": {"Vzz_1e21_V_per_m2": -2.38, "asymmetry": 0.0, "isotope": "45Sc", "quadrupole_coupling_size_MHz": 12.7, "highest_NQR_line_MHz": 2.71}, "Hf": {"Vzz_1e21_V_per_m2": -13.0, "asymmetry": 0.0, "isotope": "177Hf", "quadrupole_coupling_size_MHz": 1060, "highest_NQR_line_MHz": 227}, "Pd1": {"Vzz_1e21_V_per_m2": -6.52, "asymmetry": 0.0, "isotope": "105Pd", "quadrupole_coupling_size_MHz": 104, "highest_NQR_line_MHz": 31.2}, "Pd2": {"Vzz_1e21_V_per_m2": -2.77, "asymmetry": 0.0, "isotope": "105Pd", "quadrupole_coupling_size_MHz": 44.3, "highest_NQR_line_MHz": 13.3}, "Ga": {"Vzz_1e21_V_per_m2": 10.8, "asymmetry": 0.0, "Vzz_axis": "along c", "isotope": "69Ga", "quadrupole_coupling_size_MHz": 44.8, "highest_NQR_line_MHz": 22.4}}}, "ground_state": {"method": "r²SCAN", "program": "our DFT code", "energy_above_hull_meV_per_atom": 26, "magnetic_order": "none"}, "notes_on_the_results": {"notes": ["By Löwdin's projections, Ga's p orbital along the axis of Vzz holds 0.71 electrons, and the two across it 0.89 each on average. These counts move charge from anions to cations, so they compare only between sites with like neighbours, and to about 0.03 electron. In our tests an imbalance of under 0.2 electron followed the gradient poorly.", "The gradient at Pd1 and Pd2 is what is left of large parts that cancel. In our repeats of gradients over 0.3 × 10²¹ V/m² that passed our other checks, our DFT code's and VASP's sizes differed by over a quarter at 3 of 36 sites of Pd and 12 of 55 of Pt.", "At Sc, Hf, Pd1 and Pd2, a coarser mesh of k-points may change the gradient by up to a quarter, or by 0.04 × 10²¹ V/m² where it is small."]}, "run_times": {"this_property": ["Our DFT code, r²SCAN single point with electric field gradients (8 atoms, 3,610 k-points): 23 s on 16 vCPUs (AMD EPYC).", "Our DFT code, r²SCAN single point with electric field gradients (8 atoms, 1,800 k-points): 47 s on 4 vCPUs (AMD EPYC).", "Our DFT code, r²SCAN single point (8 atoms, 864 k-points): 37 s on 4 vCPUs (AMD EPYC).", "Together these used 12 vCPU-minutes."]}}